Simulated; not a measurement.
{"material": "amorphous SiO₂/largely crystalline HfO₂ with an oxide layer of 75% Ce and 25% Tc", "family": "dipole layers between amorphous silica and largely crystalline hafnia", "design": {"dopant": "Ce", "codopant": "Tc", "share": 25}, "added_cations_1e14_per_cm2": {"Ce": 5.44, "Tc": 1.81}, "method": "Learned potentials made this structure. NEP89 quenched the two films, and PET-MAD relaxed them, and then, with every mass set to 25 u, melted the middle of the stack at 5000 K, held it at 3200 K for 4.5 ps, cooled it to 1400 K in 9 ps and then to 100 K, and relaxed it. r²SCAN at 500 eV (PAW, Γ point, dipole correction) then relaxed it for up to 12 steps, towards 0.12 eV/Å. Atoms tagged 0 stayed where the potentials put them, and those tagged 2 moved as one body. The undoped stacks' and crystalline oxides' values were calculated beforehand in the DFT code, with the same PAW files. A threshold shift is the vacuum step of a blank, which is the same stack with a layer of HfO₂, less this stack's. In trials with Tc alone, no chain of bonds joined the silica to the hafnia in 8 of 11 cells. The shift of such a cell is that of two separate faces with the oxide between them, and not of a bonded gate stack.", "check_against_measurements": "This method missed its check: for six elements, differences between mean shifts were 0.32 V off, where 0.25 was allowed and predicting no change gives 0.44. That supports a large change's direction, and not its size. The other quantities are unchecked. No measured shift was compared for Ce. No measured shift was compared for Tc.", "limits": "There is no silicon channel, gate metal or fixed charge, and the layer was put at the interface by hand. The potentials have no explicit long-range electrostatics. PET-MAD's energies favour large dipoles more than r²SCAN's do, so it probably exaggerates differences between layers. The slab's free faces can set its gap. The melt's height is fixed by an assumed volume for each oxide, which the added thickness mostly repeats.", "note": "This is one small glass. Its step scatters from glass to glass by 0.6 to 1.2 V, depending on the layer, so only the mean of many is a prediction. A state's shares are as the DFT code divides it among the atoms, and another division would give other shares.", "zero_of_the_shifts": "The blank only adds HfO₂ to HfO₂, which should shift nothing, yet its vacuum step lies 0.26 ± 0.05 V from that of the stack with no layer, for an unknown cause. So the zero of these shifts is unsure by about that much, and those from the blank were mostly more negative than the measured ones.", "threshold_shift_of_all_cells_V": {"mean": -0.52, "standard_error": 0.061, "cells": 114, "mean_from_the_stack_with_no_layer": -0.253}, "r2SCAN": {"vacuum_step_hafnia_less_silica_eV": -1.919, "slab_gap_eV": 1.133, "highest_filled_state_shares": {"Si": 0.0, "O": 0.92, "Hf": 0.06, "Ce": 0.01, "Tc": 0.01}, "lowest_empty_state_shares": {"Si": 0.0, "O": 0.03, "Hf": 0.0, "Ce": 0.96, "Tc": 0.0}, "threshold_shift_V": 0.523, "largest_force_left_eV_per_angstrom": 1.215, "dopants": {"Ce": {"effective_coordination_number": 4.64, "oxygen_bond_angstrom": 2.215, "share_of_its_oxygens_on_Si": 0.32, "share_of_its_oxygens_on_Hf": 0.64}, "Tc": {"effective_coordination_number": 3.77, "oxygen_bond_angstrom": 1.704, "share_of_its_oxygens_on_Si": 0.12, "share_of_its_oxygens_on_Hf": 0.25}}, "Si_O_Si_bridges": 41, "oxygens_on_one_Si": 14, "O_O_bonds": 0}, "structure_from_the_learned_potentials": {"cell_angstrom": [10.5, 10.5, 30.0], "elements": "Si O O Si O O O O O O O O O O Si O O O O Si O Si O Si O O O Si O O Si O Si Si O O O O O Si O O Si Si Si Si Si O O O O O O Si Si O O O Si Si Si Si O O O O O O Si Si O O O O Hf O O Hf Hf O O Hf O O O O O Hf Hf O O Hf Hf O O Hf O O O O O Hf O O O Hf Hf Hf O O Hf O O O Hf O O O O O O O O Hf O Hf Hf Hf Hf O O O O O O O O Hf Hf Hf Hf O O O O O Ce O O O O Tc Ce O Ce O O O Tc Ce O Ce O O O O O O O Ce O", "tags": "100111110011010010000000101011011001100100010100000110010011110011111001221221222221111112221121211121212221121212221122112211212111221212221111111111111111111111111111111", "positions_angstrom": [[5.554, 5.364, 9.836], [6.033, 1.217, 6.261], [3.886, 8.082, 8.577], [1.396, 8.504, 11.288], [7.381, 9.674, 18.904], [1.587, 7.962, 9.789], [9.648, 0.187, 10.25], [0.411, 5.496, 12.336], [4.447, 2.524, 7.988], [1.002, 2.716, 5.225], [2.691, 8.432, 12.304], [5.306, 9.437, 10.296], [8.086, 0.843, 7.947], [5.53, 5.316, 13.15], [3.244, 1.565, 8.518], [6.092, 9.52, 7.794], [10.472, 5.23, 9.691], [9.304, 9.105, 7.996], [6.905, 5.936, 5.99], [1.547, 9.244, 5.828], [5.449, 5.414, 8.24], [9.769, 4.477, 8.457], [0.288, 3.91, 7.357], [2.596, 6.413, 5.951], [6.533, 8.328, 12.365], [10.462, 9.365, 5.549], [7.727, 9.06, 10.003], [6.982, 0.121, 6.964], [3.271, 5.995, 20.486], [10.484, 7.956, 11.849], [2.14, 1.703, 5.839], [1.535, 3.718, 10.972], [4.78, 3.934, 13.555], [4.805, 9.402, 8.764], [7.857, 9.764, 5.895], [8.809, 3.281, 8.994], [5.816, 2.663, 13.548], [8.753, 5.523, 7.767], [1.642, 5.239, 5.353], [6.372, 9.313, 15.102], [5.622, 3.816, 6.089], [9.032, 7.354, 5.932], [8.516, 5.862, 6.203], [6.458, 8.343, 10.774], [4.952, 2.414, 6.437], [7.975, 3.352, 10.392], [9.152, 8.893, 6.361], [4.192, 6.049, 5.932], [2.104, 0.169, 5.287], [2.278, 7.878, 5.246], [9.487, 4.816, 5.342], [4.011, 0.364, 12.048], [7.197, 1.991, 10.76], [5.515, 5.344, 6.604], [2.284, 7.912, 8.329], [5.947, 6.884, 10.276], [2.138, 6.531, 7.506], [2.01, 1.713, 7.475], [8.647, 10.107, 9.098], [3.138, 3.536, 10.907], [2.737, 10.083, 12.62], [0.134, 4.496, 11.138], [3.814, 0.082, 8.355], [1.738, 9.137, 7.432], [6.808, 4.48, 10.337], [0.429, 7.014, 14.332], [3.145, 2.132, 10.033], [9.509, 6.616, 16.995], [10.142, 6.767, 12.958], [0.465, 4.179, 5.767], [3.65, 2.209, 5.49], [5.37, 8.028, 14.899], [7.239, 10.059, 24.709], [1.991, 3.048, 24.726], [10.298, 8.306, 20.451], [1.992, 10.053, 24.714], [4.435, 6.545, 24.775], [3.33, 8.308, 20.812], [5.864, 3.048, 23.235], [9.679, 3.052, 24.772], [7.239, 3.056, 24.703], [0.619, 10.054, 23.243], [9.68, 6.555, 24.766], [2.512, 0.112, 14.111], [1.142, 4.622, 16.423], [6.114, 9.791, 21.174], [1.427, 2.986, 21.193], [8.707, 5.017, 20.828], [0.235, 3.167, 17.851], [1.991, 6.555, 24.725], [4.435, 3.043, 24.77], [0.621, 3.055, 23.252], [4.999, 4.93, 20.055], [3.405, 9.769, 16.844], [10.004, 4.803, 22.957], [3.171, 4.39, 16.836], [2.027, 8.301, 22.763], [10.292, 10.139, 21.238], [4.687, 8.246, 19.313], [8.943, 3.682, 17.159], [7.276, 8.303, 22.758], [0.892, 6.678, 16.154], [10.002, 8.304, 22.951], [2.931, 6.556, 16.623], [2.03, 4.806, 22.77], [8.534, 8.304, 24.34], [3.283, 1.296, 24.348], [9.095, 1.35, 20.792], [5.771, 6.561, 21.135], [7.277, 4.811, 22.754], [3.079, 1.656, 20.932], [4.434, 10.046, 24.773], [0.498, 6.468, 21.186], [9.68, 10.054, 24.766], [8.53, 1.303, 24.337], [7.274, 1.304, 22.751], [7.413, 1.662, 19.532], [10.384, 9.918, 13.548], [10.003, 1.306, 22.953], [4.748, 1.296, 22.951], [6.855, 7.26, 18.163], [3.088, 2.352, 16.77], [4.753, 4.8, 22.96], [3.283, 8.295, 24.348], [2.129, 4.062, 18.688], [6.666, 8.172, 20.253], [8.531, 4.803, 24.34], [1.58, 4.831, 20.442], [5.865, 10.049, 23.24], [0.539, 8.681, 16.534], [3.39, 10.184, 21.221], [4.547, 3.123, 20.814], [2.027, 1.308, 22.763], [4.751, 8.297, 22.958], [8.542, 7.207, 20.488], [7.241, 6.554, 24.719], [6.844, 5.907, 15.652], [0.622, 6.554, 23.248], [5.87, 6.55, 23.245], [3.286, 4.796, 24.353], [6.726, 6.759, 13.787], [10.156, 4.676, 19.494], [3.692, 3.402, 12.419], [8.967, 3.143, 21.448], [8.178, 0.904, 16.953], [7.86, 8.71, 14.878], [6.011, 0.994, 12.245], [4.095, 4.726, 10.283], [4.066, 4.022, 15.012], [9.196, 3.757, 11.426], [10.144, 1.801, 19.283], [6.976, 0.708, 18.125], [7.628, 5.248, 17.415], [1.4, 10.193, 11.497], [8.858, 8.676, 16.946], [9.86, 9.228, 18.751], [5.82, 0.128, 14.376], [6.258, 9.562, 16.719], [9.889, 0.301, 12.21], [4.754, 7.721, 17.18], [10.46, 1.827, 12.534], [3.893, 0.963, 15.601], [8.193, 0.267, 12.548], [7.106, 4.699, 19.73], [2.448, 1.164, 19.196], [5.471, 1.373, 17.675], [1.715, 8.446, 19.708], [0.593, 1.418, 16.901], [8.58, 6.496, 13.135], [1.422, 10.351, 17.944], [4.801, 5.039, 18.055]]}, "structure_after_r2SCAN": {"cell_angstrom": [10.5, 10.5, 30.0], "elements": "Si O O Si O O O O O O O O O O Si O O O O Si O Si O Si O O O Si O O Si O Si Si O O O O O Si O O Si Si Si Si Si O O O O O O Si Si O O O Si Si Si Si O O O O O O Si Si O O O O Hf O O Hf Hf O O Hf O O O O O Hf Hf O O Hf Hf O O Hf O O O O O Hf O O O Hf Hf Hf O O Hf O O O Hf O O O O O O O O Hf O Hf Hf Hf Hf O O O O O O O O Hf Hf Hf Hf O O O O O Ce O O O O Tc Ce O Ce O O O Tc Ce O Ce O O O O O O O Ce O", "tags": "100111110011010010000000101011011001100100010100000110010011110011111001221221222221111112221121211121212221121212221122112211212111221212221111111111111111111111111111111", "positions_angstrom": [[5.581, 5.384, 9.832], [6.033, 1.217, 6.261], [3.886, 8.082, 8.577], [1.448, 8.321, 11.281], [6.684, 9.348, 18.667], [1.531, 7.906, 9.741], [9.599, 0.273, 10.237], [0.195, 5.059, 12.567], [4.447, 2.524, 7.988], [1.002, 2.716, 5.225], [2.853, 8.31, 12.132], [5.287, 9.462, 10.304], [8.086, 0.843, 7.947], [5.577, 5.359, 12.938], [3.244, 1.565, 8.518], [6.092, 9.52, 7.794], [10.427, 5.109, 9.784], [9.304, 9.105, 7.996], [6.905, 5.936, 5.99], [1.547, 9.244, 5.828], [5.449, 5.414, 8.24], [9.769, 4.477, 8.457], [0.288, 3.91, 7.357], [2.596, 6.413, 5.951], [6.545, 8.345, 12.344], [10.462, 9.365, 5.549], [7.731, 9.091, 10.005], [6.982, 0.121, 6.964], [3.404, 5.494, 20.367], [10.701, 7.539, 11.893], [2.14, 1.703, 5.839], [1.586, 3.698, 11.043], [4.81, 4.058, 13.53], [4.805, 9.402, 8.764], [7.857, 9.764, 5.895], [8.751, 3.268, 8.881], [5.881, 2.842, 13.776], [8.753, 5.523, 7.767], [1.642, 5.239, 5.353], [6.085, 9.261, 14.962], [5.622, 3.816, 6.089], [9.032, 7.354, 5.932], [8.516, 5.862, 6.203], [6.451, 8.383, 10.754], [4.952, 2.414, 6.437], [7.912, 3.269, 10.269], [9.152, 8.893, 6.361], [4.192, 6.049, 5.932], [2.104, 0.169, 5.287], [2.278, 7.878, 5.246], [9.487, 4.816, 5.342], [3.843, 0.407, 12.035], [6.979, 1.994, 10.599], [5.515, 5.344, 6.604], [2.284, 7.912, 8.329], [5.968, 6.91, 10.257], [2.138, 6.531, 7.506], [2.01, 1.713, 7.475], [8.628, 10.125, 9.072], [3.179, 3.53, 10.887], [2.702, 9.926, 12.567], [0.088, 4.273, 11.181], [3.814, 0.082, 8.355], [1.738, 9.137, 7.432], [6.858, 4.511, 10.314], [0.49, 6.774, 14.424], [3.164, 2.131, 10.028], [9.399, 6.105, 16.974], [10.191, 6.512, 13.047], [0.465, 4.179, 5.767], [3.65, 2.209, 5.49], [5.178, 7.891, 14.792], [7.494, 9.504, 24.58], [2.246, 2.493, 24.598], [10.299, 7.738, 20.441], [2.246, 9.498, 24.586], [4.69, 5.99, 24.647], [3.239, 7.734, 20.638], [6.119, 2.493, 23.106], [9.934, 2.497, 24.644], [7.494, 2.5, 24.574], [0.874, 9.498, 23.114], [9.935, 6.0, 24.638], [2.436, -0.3, 14.122], [1.125, 4.321, 16.407], [6.473, 9.294, 21.063], [1.593, 2.404, 21.046], [8.709, 4.388, 20.645], [0.325, 2.814, 17.731], [2.246, 6.0, 24.596], [4.69, 2.488, 24.642], [0.876, 2.5, 23.123], [5.102, 4.459, 19.881], [3.102, 9.146, 17.001], [10.259, 4.248, 22.828], [3.212, 4.238, 16.722], [2.282, 7.746, 22.634], [10.612, 9.623, 21.092], [4.755, 7.644, 19.33], [8.97, 3.226, 17.122], [7.531, 7.748, 22.629], [0.782, 6.371, 16.267], [10.257, 7.749, 22.822], [2.786, 6.35, 16.807], [2.285, 4.25, 22.641], [8.789, 7.748, 24.211], [3.538, 0.741, 24.219], [9.256, 0.757, 20.706], [6.008, 5.973, 21.0], [7.532, 4.256, 22.625], [3.26, 1.114, 20.752], [4.689, 9.49, 24.644], [0.804, 6.015, 21.07], [9.935, 9.498, 24.637], [8.785, 0.748, 24.208], [7.529, 0.749, 22.622], [7.597, 1.153, 19.476], [9.893, 9.615, 13.251], [10.258, 0.751, 22.824], [5.002, 0.741, 22.822], [7.024, 6.92, 18.108], [3.446, 2.322, 16.302], [5.008, 4.244, 22.831], [3.538, 7.74, 24.22], [2.268, 3.609, 18.564], [6.822, 7.633, 20.113], [8.786, 4.248, 24.211], [1.728, 4.28, 20.35], [6.12, 9.494, 23.112], [0.245, 8.319, 16.76], [3.516, 9.604, 21.022], [4.643, 2.637, 20.604], [2.282, 0.753, 22.634], [5.006, 7.742, 22.829], [8.662, 6.485, 20.491], [7.496, 5.999, 24.59], [6.897, 5.876, 15.548], [0.876, 5.999, 23.119], [6.125, 5.994, 23.116], [3.541, 4.241, 24.224], [6.711, 6.788, 13.685], [10.322, 4.139, 19.449], [3.89, 3.276, 12.35], [9.127, 2.551, 21.318], [8.201, 0.271, 16.906], [7.584, 8.662, 14.906], [5.75, 1.294, 12.281], [4.118, 4.744, 10.295], [3.965, 4.5, 14.844], [9.184, 3.427, 11.316], [10.285, 1.22, 19.123], [6.925, 0.416, 18.04], [7.518, 4.742, 17.123], [1.303, 9.981, 11.563], [8.578, 8.154, 16.918], [9.292, 8.716, 19.005], [5.54, 0.052, 14.19], [5.712, 9.619, 16.511], [9.731, 0.364, 12.159], [4.553, 7.602, 17.116], [10.641, 1.63, 12.699], [3.596, 0.436, 15.767], [8.115, 0.783, 12.506], [7.181, 4.126, 19.457], [2.708, 0.655, 18.979], [5.639, 1.423, 17.623], [1.624, 7.974, 19.505], [0.994, 1.136, 16.855], [8.597, 6.513, 13.195], [1.111, 9.998, 18.134], [4.904, 4.732, 17.894]]}, "run_times": ["melt and quench of 2 cells with the learned potential PET-MAD, 64 runs (171 atoms): 2,659 to 7,281 s each on 4 vCPUs (AMD EPYC, Intel Xeon).", "r²SCAN relaxation, 127 runs (171 atoms): 703 to 15,956 s each on 16 vCPUs (AMD EPYC, Intel Xeon).", "HSE06 single point, 4 runs (171 atoms): 905 to 3,491 s each on 16 vCPUs (AMD EPYC, Intel Xeon).", "r²SCAN relaxation, with no result as it passed its time limit: 21,604 s on 16 vCPUs (AMD EPYC)."]}